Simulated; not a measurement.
{"material": "amorphous In₅₇Al₃₀Zr₁₃ oxide", "nominal_atomic_percent": {"Al": 11.7, "In": 22.22, "O": 61.01, "Zr": 5.07}, "how_its_cells_were_made": "The learned potential PET-MAD-S 1.6 cooled 6 melts of about 100 atoms (starting temperature 3400 to 3600 K) at 75 to 80 K/ps, with its pressure corrected to DFT's, to 45% of their starting temperature, and then to 300 K in a few ps. VASP, in r²SCAN+rVV10 without spin, then relaxed each glass's atoms and volume at 0 K. Springs kept the hot anions from pairing. So fast a quench leaves more disorder than a real glass has, and the composition may really crystallise or unmix.", "cell": "Number 1 of 6. One cell's values scatter about the glass's.", "atoms_in_the_cell": {"Al": 12, "In": 22, "O": 61, "Zr": 5}, "structure": {"method": "A learned potential's quench, last relaxed in r²SCAN+rVV10 by our DFT code.", "cubic_cell_side_angstrom": 10.703, "positions_angstrom": {"Al": [[8.08, 0.95, 4.08], [8.25, 1.4, 9.64], [3.69, 4.74, 4.21], [5.84, 3.59, 3.16], [8.22, 4.01, 7.83], [10.69, 0.41, 4.18], [2.82, 10.12, 10.1], [2.83, 4.06, 8.32], [5.45, 3.87, 6.66], [9.73, 4.11, 10.42], [5.32, 1.15, 5.46], [6.61, 3.47, 10.49]], "In": [[2.69, 1.83, 3.47], [5.55, 5.99, 9.22], [10.37, 7.93, 4.84], [1.61, 9.06, 2.47], [10.05, 7.3, 1.08], [3.56, 3.86, 0.85], [6.86, 6.53, 1.7], [10.23, 6.35, 7.98], [5.76, 0.92, 1.82], [7.31, 8.64, 4.25], [8.78, 3.59, 2.43], [1.1, 1.77, 8.66], [0.86, 5.0, 2.65], [4.12, 8.19, 4.28], [8.53, 9.89, 1.55], [8.86, 0.57, 6.77], [2.08, 10.39, 6.3], [2.6, 6.47, 6.71], [8.3, 5.24, 5.05], [0.31, 3.34, 5.58], [10.3, 9.52, 9.42], [4.91, 8.93, 1.09]], "O": [[9.98, 4.55, 4.03], [3.32, 6.33, 4.72], [9.79, 5.24, 1.12], [3.23, 2.47, 9.14], [7.03, 10.43, 3.18], [8.71, 8.46, 10.6], [0.5, 7.46, 9.82], [1.64, 5.49, 8.46], [5.85, 10.08, 8.36], [6.66, 10.16, 0.62], [5.12, 2.15, 6.98], [2.47, 2.27, 1.44], [5.6, 2.91, 1.26], [7.12, 4.33, 6.42], [7.28, 2.37, 3.22], [7.05, 0.9, 5.57], [0.61, 6.83, 6.28], [1.26, 0.21, 10.17], [0.31, 2.93, 10.19], [9.58, 1.74, 5.09], [4.01, 4.78, 7.17], [4.22, 0.22, 0.09], [8.49, 7.23, 5.22], [10.7, 9.32, 1.24], [5.63, 7.77, 2.8], [0.59, 7.16, 2.96], [4.78, 1.63, 3.71], [1.4, 1.36, 5.11], [4.18, 10.62, 5.9], [0.31, 0.09, 7.57], [2.86, 8.55, 0.24], [8.76, 2.33, 8.18], [9.61, 4.57, 6.7], [7.19, 4.92, 3.14], [3.22, 10.3, 8.38], [9.39, 0.65, 0.07], [3.59, 9.47, 2.76], [3.75, 4.96, 9.81], [6.45, 4.08, 8.72], [2.1, 3.91, 4.13], [1.61, 3.18, 7.24], [9.04, 5.04, 9.12], [0.94, 9.53, 4.57], [4.39, 4.6, 2.62], [2.97, 8.47, 6.18], [1.26, 0.47, 2.72], [5.99, 7.67, 10.56], [0.04, 3.03, 2.15], [9.16, 8.17, 8.06], [8.33, 3.08, 0.22], [6.43, 5.15, 0.31], [9.1, 9.98, 4.95], [5.72, 8.42, 5.55], [9.47, 0.71, 2.78], [8.36, 10.55, 8.66], [3.69, 7.35, 8.51], [5.1, 3.9, 4.88], [6.31, 7.46, 7.93], [8.39, 7.83, 2.44], [2.07, 5.55, 1.03], [6.48, 1.75, 9.78]], "Zr": [[4.73, 8.81, 7.29], [2.37, 6.68, 10.06], [0.35, 1.38, 1.14], [4.81, 1.13, 8.8], [7.37, 8.72, 9.1]]}}, "density": {"method": "The volume that VASP's r²SCAN+rVV10 gave after the learned potential's quench.", "known_error": "It was 4% from the measured density (root mean square) in 45 oxide glasses and dense films.", "g_per_cm3": 5.8}, "thermal_conductivity": {"method": "Calculated by the harmonic theory of Allen and Feldman, in r²SCAN+rVV10 without spin, by our plane-wave PAW DFT code. That relaxed the cell's atoms again at its volume, to 0.003 eV/Å, and found its force constants by perturbation theory, at 500 eV and Γ. They were interpolated to 4×4×4 wavevectors, with the long-ranged forces of the Born charges. A mode's diffusivity sums its couplings to the others by the heat flux, and we gave that sum's delta function a Gaussian's standard deviation of 1.2 meV, which is four spacings of the lower half of the modes. The modes have Bose–Einstein statistics, and the structure is frozen at every temperature. Anharmonicity, the long free paths of sound waves, any electrons' heat and a film's interfaces are left out.", "known_error": "It usually reads low, and it failed its check on films. For about 55 bulk oxide glasses at room temperature, it gave a median 0.8 of the measured value, and 0.65 to 1.1 for eight in ten. About a quarter of those were measured as diffusivities, which we multiplied by our own heat capacities. For 19 oxide and nitride films the median was 0.8 too, but that range was 0.5 to 1.6, and it predicted the changes between one laboratory's films no better than assuming none. In–Zn and In–Ga–Zn oxides read 0.45 to 0.75, and no oxide of Hf or Zr could be checked. Other temperatures are nearly unchecked, and the cold values can be much lower still, as Si₃N₄'s was at 100 K.", "at_300_k_w_per_m_k": 0.881, "along_x_y_and_z_at_300_k_w_per_m_k": [0.909, 0.853, 0.882], "by_temperature_w_per_m_k": {"100 K": 0.44, "150 K": 0.608, "200 K": 0.732, "250 K": 0.819, "300 K": 0.881, "400 K": 0.958, "500 K": 1.0, "600 K": 1.03}}, "dielectric_response": {"method": "Perturbation theory in r²SCAN+rVV10 by our DFT code, on a shifted 2×2×2 mesh, with the ions' part from the harmonic modes at Γ. One soft mode can dominate that part in a cell.", "known_error": "These weren't themselves checked against measurements. In 356 oxide cells both constants were a median 2% above those of a method in VASP, whose static constant erred by about 25% against measured oxides. That one was 1.6 to 1.8 times too high for five of nine films with much La or Zr, and only 0.4 to 0.6 of the four highest measured constants, those of Nb₂O₅, SrTa₂O₆, LaLuO₃ and a bismuth borate.", "electronic_dielectric_constant": 4.04, "static_dielectric_constant": 15.9, "mean_born_charges_e": {"Al": 2.91, "In": 3.27, "O": -2.15, "Zr": 4.9}}, "run_times": ["r²SCAN+rVV10 relaxation, perturbation theory with a field and Allen–Feldman sums in our DFT code (100 atoms): 565 s on 16 vCPUs (AMD EPYC)."]}